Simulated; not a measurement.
{"formula": "ZrSiO4", "space_group": "I4_1/amd", "property": "each d shell's own U and V, and the gap and moments with them", "method": {"name": "linear response for U and V, starting from the crystal as relaxed in r²SCAN", "program": "dft", "settings": {"element": "Zr"}, "run_in": "PBEsol+U+V", "as_run": ["The DFT code calculated U and V by linear response in PBEsol, without spin and with no atom moved, and repeated that until they were self-consistent."], "by_quantity": ["band gap: PBEsol with its own U and V"], "in_general": "U, the repulsion within a d shell, and V, that with the ligands' p shells, come from their occupations' response to shifted levels, self-consistently in PBEsol, on the ground state's structure and magnetic order. A U belongs to its functional and orbitals, here the 2+ ions'. Gaps missed measured ones by 0.7 eV on average. A 3d oxide's valence top can be falsely O p, as in LiCoO₂. The DFT code calculates the states, their responses and each U and V. Our own scripts take means, gaps and orbitals' shares from its outputs, and the middle of any V that it gives only as a range.", "caveats": ["U and V are calculated, but the orbitals on which they act were chosen here partly for giving gaps nearer to some measured ones, perhaps including this crystal's."]}, "notes": ["The DFT code calculated U and V by linear response in PBEsol, without spin and with no atom moved, and repeated that until they were self-consistent."], "values": {"mean_U_by_linear_response_in_eV": 3.56, "mean_V_to_the_ligands_by_linear_response_in_eV": 0.88, "band_gap_by_PBEsol+U+V_in_eV": 5.51, "largest_moment_of_an_atom_by_PBEsol+U+V_in_μB": 0, "d_share_of_the_valence-band_top_by_PBEsol+U+V_in_%": 1}, "structure": {"origin_choice": 2, "cell": {"a": 6.624, "c": 5.988}, "sites": [["Zr", "4a", 0, 0.75, 0.125], ["Si", "4b", 0, 0.25, 0.375], ["O", "16h", 0, 0.066, 0.1959]], "relaxed_in": "r²SCAN", "starting_structure": "a measured one from the Crystallography Open Database"}, "notes_on_the_results": {"notes": ["U: Zr 3.56 eV. V: Zr–O 1.04 eV at 2.14 Å and 0.73 eV at 2.28 Å.", "Raising the d levels of one Zr atom drives electrons out of its shell at 0.262 per eV with the potential held, and at 0.146 once the other electrons have responded. U is roughly the difference of those two rates' reciprocals.", "Occupations of the natural d orbitals, out of 1: Zr, 1.82 electrons, 0.23, 0.18 × 3, 0.13 of each spin.", "Band gap: U and V give 5.51 eV, the same U alone gives 5.24 eV, and plain PBEsol gives 4.62 eV.", "Within 0.3 eV of the k-mesh's band edges, the valence band is 98% O p, and the conduction band 82% Zr d and 6% O p. Here d is counted on the 2+ ions' orbitals."]}, "run_times": {"this_calculation": ["PBEsol+U+V self-consistent Hubbard parameters by DFPT with ground states and bands (12 atoms, 2×2×2 k-mesh, 4-point q-mesh): 55 s on 4 vCPUs (Intel Xeon)."]}}